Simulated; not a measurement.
{"formula": "YMg3Pd4", "space_group": "P4/mmm", "property": "optical response and colour of a metal", "method": {"name": "r²SCAN", "program": "dft", "known_error": "In our tests on 21 metals, its reflectance near 633 nm missed the measured one by 4 percentage points in the median, but by 19 to 28 in copper, TiN and AuAl₂, and in an earlier test by 38 in VN."}, "notes": ["The spectrum is that of independent particles, without local fields or spin–orbit coupling. The free electrons' damping isn't calculated, but taken as 0.1 eV. The transitions between bands are smeared by 0.1 eV, and their lifetimes, which would smooth peaks and dips, are left out.", "A reflectance is a flat surface's at normal incidence, and the colour is that of its mirror reflection in daylight. They and ε are means over polarisations. The film is free-standing and has that mean ε, and the sunlight is AM1.5G. The sphere is far smaller than the wavelength, and a value for a range is a mean over photon energy.", "The lowest plasmon is taken as the first energy at which ε₁ rises through zero with an ε₂ under 2, or under 5 if that zero is sharp. The strongest peak of energy loss can lie far higher. Over 8 eV ε₁ often grazes zero, so the plasmon can be many eV wide, and another zero could have counted. Its energy hasn't been tested against measurement."], "values": {"unscreened_plasma_energy_of_free_electrons_eV": 5.34, "least_unscreened_plasma_energy_over_polarisations_eV": 2.73, "polarisation_of_plasmon_and_onset": "across c", "lowest_plasmon_eV": 10.95, "interband_onset_eV": null, "reflectance_percent": {"450 nm": 52, "550 nm": 56, "633 nm": 66, "650 nm": 68}, "permittivity_at_633_nm": {"ε1": -8.2, "ε2": 9.6}, "interband_ε2": {"0.5 eV": 77, "0.75 eV": 71, "1 eV": 35, "1.25 eV": 18, "1.5 eV": 13, "2 eV": 9.5, "3 eV": 7.2, "5 eV": 4.3}, "plasmonic_quality_−ε1/ε2_at_633_nm": 0.85, "colour_CIELAB": {"L*": 80, "a*": 6, "b*": 6, "C*": 9}, "sunlight_absorbed_by_an_opaque_piece_percent": 29, "daylight_through_a_10_nm_film_percent": 40, "width_of_hyperbolic_range_eV": 0.0, "absorption_of_a_small_sphere_in_water_um2_per_um3": {"400 to 700 nm": 29, "700 to 1350 nm": 3.7}, "mean_interband_ε2_from_800_to_2500_nm": 41}, "structure": {"cell": {"a": 4.647, "c": 6.408}, "sites": [["Y", "1a", 0, 0, 0], ["Mg", "1b", 0, 0, 0.5], ["Mg", "1c", 0.5, 0.5, 0], ["Mg", "1d", 0.5, 0.5, 0.5], ["Pd", "4i", 0, 0.5, 0.2661]], "relaxed_in": "r²SCAN", "starting_structure": "a calculated one from the Alexandria database"}, "ground_state": {"method": "r²SCAN", "program": "dft", "energy_above_hull_meV_per_atom": 24, "magnetic_order": "none"}, "notes_on_the_results": {"notes": ["The free electrons' plasma energy is 5.34 eV (6.2 across c and 2.7 along c). The plasmon is given for light polarised across c, where the crystal conducts best. That polarisation's ε₁ first rises through zero at 2.52 eV, but with an ε₂ of 7.6 that is too damped to count as a plasmon. The lowest zero that is sharp, or has little loss, is the plasmon at 10.95 eV.", "For light polarised across c, the ε₂ of the transitions between bands is already over 1 at 0.3 eV, the lowest energy that is looked at, so no onset is given. A clear window, in which it stays under 1 just above the plasmon, is looked for only where the plasmon lies under 5 eV.", "At 633 nm, depending on the polarisation, it reflects 67% across c and 64% along c, a contrast of 4 points by the unrounded values.", "Between 0.5 and 5 eV, a small sphere of it in water absorbs with its most prominent peak at 2.24 eV, where its cross-section for each volume is 31 μm² per μm³ and ε is −3.4 + 5.9i for the polarisation that absorbs most. By 5 eV that cross-section has risen further, to 107. The sphere's plasmon needs ε₁ near −3.5 and a small ε₂.", "From 5.62 eV to 6.36 eV, ε₁ is negative for one polarisation and positive for another, and that is the widest of several such stretches. But to count as hyperbolic it has to be larger in size than ε₂ in both, and no such range is 0.05 eV wide. Within that stretch it comes nearest at 5.96 eV, where ε is −1.2 + 3.5i across c and 1.3 + 3.8i along c."]}, "run_times": {"this_property": ["r²SCAN single point with independent-particle optics (8 atoms, 490 k-points, 245-point k-mesh for the optics, 127 bands, k·p interpolation between the k-points): 68 s on 4 vCPUs (AMD EPYC)."]}}